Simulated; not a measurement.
{"formula": "MgPdZn2", "space_group": "I4/mmm", "property": "plasma frequency and Fermi velocity", "method": {"name": "r²SCAN", "program": "The DFT code and BoltzTraP2 26.3.1", "known_error": "In our tests on 28 metals, its plasma frequencies missed the measured ones by 13% in the median and were mostly too high, most of all in the magnets Fe and FeSn, at 1.7 and 2.6 times the measured."}, "notes": ["BoltzTraP2 interpolated the bands from 301 irreducible k-points. The sums over the Fermi surface are at 300 K, without spin–orbit coupling. The plasma frequency is Drude's, unscreened. All electrons are taken to have one mean free path λ, which isn't calculated. Correlations that make electrons heavier are left out."], "values": {"plasma_frequency_eV": 6.87, "rms_fermi_velocity_1e5_m_per_s": 11.5, "resistivity_times_mean_free_path_1e-16_ohm_m2": 12.3, "lowest_plasma_frequency_eV": 5.21, "highest_plasma_frequency_eV": 7.56, "resistivity_times_mean_free_path_along_best_axis_1e-16_ohm_m2": 10.7, "resistivity_times_mean_free_path_along_worst_axis_1e-16_ohm_m2": 17.5}, "structure": {"cell": {"a": 3.796, "c": 8.197}, "sites": [["Mg", "2a", 0, 0, 0], ["Pd", "2b", 0, 0, 0.5], ["Zn", "4d", 0, 0.5, 0.25]], "relaxed_in": "r²SCAN", "starting_structure": "a calculated one from the Open Quantum Materials Database"}, "ground_state": {"method": "r²SCAN", "program": "dft", "energy_above_hull_meV_per_atom": 19, "magnetic_order": "none"}, "notes_on_the_results": {"notes": ["The plasma frequency is 7.56 eV in the ab plane and 5.21 along c, with a root mean square of 6.87. On their own k-mesh, these sums have 0.20 states per eV and atom at the Fermi level.", "The resistivity times λ is 10.7 × 10⁻¹⁶ Ω m² in the ab plane and 17.5 along c, with a harmonic mean of 12.3."]}, "run_times": {"this_property": ["r²SCAN single point with band energies, 3 runs (4 atoms, 864 k-points): from 9 s (bands at 114 k-points) to 12 s (bands at 301 k-points) on 4 vCPUs (AMD EPYC), summing to 32 s.", "BoltzTraP2, band interpolation and Boltzmann transport, 2 runs (4 atoms, 3 bands): 7 s (114 irreducible k-points) and 8 s (301 irreducible k-points) on 4 vCPUs (Intel Xeon).", "Together these used 3.1 vCPU-minutes."]}}